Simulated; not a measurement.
{"formula": "Sr3MgV2O9", "space_group": "P-3m1", "property": "phonon spectrum", "method": {"name": "harmonic phonons by finite displacements in r²SCAN", "program": "Our DFT code for the forces and phonopy 4.13 for the interpolation, with our own scripts for the force constants and sums", "known_error": "In our tests of r²SCAN, 11 of 136 crystals with a measured structure had an imaginary mode, and in 7 crystals whose lowest mode was at 20i to 73i cm⁻¹, VASP's lay within 9 cm⁻¹ of it."}, "notes": ["The force constants are from frozen waves at 4 distinct wavevectors, on a superlattice that is at least 10 Å across.", "The LO–TO splitting is from Born charges and ε∞ found by perturbation theory in our DFT code with r²SCAN.", "The zone's boundary is listed only where a wave doubles the cell.", "The dispersion's lines are in the reciprocal axes of the conventional cell, and run from Γ up to the wave that doubles the primitive cell. A point with * is interpolated, which is least sure for the lowest branches, and can make a real mode imaginary. At ζ = 0 the longitudinal modes have their shift for that direction.", "A negative frequency is an imaginary one.", "The remaining notes are on the crystal's structure and ground state.", "The gap in r²SCAN is typically 20 to 30% too narrow, by our tests."], "caution": "Some of these results are doubtful; see the notes after them.", "values": {"has_imaginary_modes": true, "most_imaginary_frequency_cm-1": -264, "most_imaginary_at": "Γ", "highest_frequency_cm-1": 847, "optical_frequencies_at_gamma_cm-1": [-264, -264, 111, 111, 112, 112, 125, 134, 134, 138, 138, 158, 158, 158, 158, 167, 167, 266, 275, 275, 302, 322, 349, 349, 374, 374, 401, 439, 439, 455, 455, 486, 493, 518, 518, 590, 599, 599, 659, 659, 807, 845], "frequencies_at_zone_boundary_cm-1": {"A": [-257, -257, 26, 26, 27, 87, 87, 91, 91, 107, 142, 142, 143, 144, 175, 175, 182, 182, 199, 214, 247, 252, 313, 313, 318, 318, 379, 379, 423, 432, 432, 464, 464, 464, 493, 504, 515, 515, 584, 584, 671, 671, 713, 834, 847], "M": [-226, 82, 87, 91, 103, 105, 107, 111, 112, 114, 128, 174, 182, 185, 187, 198, 219, 227, 243, 245, 269, 275, 307, 318, 340, 371, 372, 381, 385, 385, 410, 467, 469, 483, 493, 500, 504, 507, 533, 594, 671, 681, 787, 804, 819], "L": [-224, 84, 91, 103, 110, 111, 113, 113, 118, 143, 148, 162, 166, 174, 194, 196, 207, 213, 240, 247, 277, 279, 293, 311, 342, 355, 375, 378, 386, 387, 400, 438, 443, 480, 494, 498, 511, 514, 567, 607, 659, 700, 756, 801, 828]}, "dispersion_cm-1": {"(ζ, 0, 0)": {"ζ = 0": [-264, 0, 0, 0, 104, 111, 111, 112, 112, 125, 134, 134, 138, 158, 158, 159, 159, 164, 167, 262, 266, 275, 302, 322, 349, 349, 354, 374, 401, 439, 439, 446, 455, 470, 486, 493, 518, 518, 590, 599, 599, 659, 793, 807, 845], "ζ = 1/4*": [-245, 64, 70, 96, 97, 109, 113, 119, 119, 124, 128, 156, 159, 166, 170, 178, 179, 201, 215, 263, 266, 287, 292, 312, 328, 343, 361, 369, 408, 415, 434, 458, 461, 470, 491, 500, 513, 517, 548, 595, 649, 666, 800, 801, 830], "ζ = 1/2": [-226, 82, 87, 91, 103, 105, 107, 111, 112, 114, 128, 174, 182, 185, 187, 198, 219, 227, 243, 245, 269, 275, 307, 318, 340, 371, 372, 381, 385, 385, 410, 467, 469, 483, 493, 500, 504, 507, 533, 594, 671, 681, 787, 804, 819]}, "(ζ, ζ, 0)": {"ζ = 0": [-264, 0, 0, 0, 104, 111, 111, 112, 112, 125, 134, 134, 138, 158, 158, 159, 159, 164, 167, 262, 266, 275, 302, 322, 349, 349, 354, 374, 401, 439, 439, 446, 455, 470, 486, 493, 518, 518, 590, 599, 599, 659, 793, 807, 845], "ζ = 1/3*": [-187, 90, 90, 97, 97, 111, 113, 113, 113, 128, 151, 151, 167, 189, 189, 232, 239, 239, 246, 264, 264, 271, 304, 304, 305, 350, 350, 393, 416, 416, 419, 446, 446, 486, 486, 501, 502, 519, 519, 637, 637, 681, 792, 792, 826], "ζ = 1/2": [-226, 82, 87, 91, 103, 105, 107, 111, 112, 114, 128, 174, 182, 185, 187, 198, 219, 227, 243, 245, 269, 275, 307, 318, 340, 371, 372, 381, 385, 385, 410, 467, 469, 483, 493, 500, 504, 507, 533, 594, 671, 681, 787, 804, 819]}, "(0, 0, ζ)": {"ζ = 0": [-264, -264, 0, 0, 0, 111, 111, 112, 125, 131, 134, 134, 138, 138, 158, 159, 159, 167, 167, 182, 266, 275, 275, 322, 349, 349, 374, 374, 399, 439, 439, 455, 455, 486, 489, 493, 518, 518, 599, 599, 659, 659, 711, 837, 845], "ζ = 1/4*": [-260, -260, 48, 48, 77, 83, 83, 83, 113, 113, 121, 138, 139, 139, 164, 164, 182, 183, 183, 192, 260, 291, 292, 292, 329, 329, 386, 386, 412, 430, 430, 462, 462, 474, 490, 501, 516, 516, 591, 591, 666, 666, 712, 836, 846], "ζ = 1/2": [-257, -257, 26, 26, 27, 87, 87, 91, 91, 107, 142, 142, 143, 144, 175, 175, 182, 182, 199, 214, 247, 252, 313, 313, 318, 318, 379, 379, 423, 432, 432, 464, 464, 464, 493, 504, 515, 515, 584, 584, 671, 671, 713, 834, 847]}}, "density_of_states": {"bin_width_cm-1": 50, "percent_of_modes": [0, 6, 16, 11, 7, 7, 7, 8, 6, 9, 6, 2, 3, 4, 0, 3, 4], "percent_imaginary": 2.7}, "mean_frequency_cm-1": null, "zero_point_energy_meV_per_atom": null, "vibrational_entropy_J_per_K_mol_atoms": null, "isochoric_heat_capacity_J_per_K_mol_atoms": null}, "structure": {"cell": {"a": 5.466, "c": 6.717}, "sites": [["Sr", "1a", 0, 0, 0], ["Sr", "2d", "1/3", "2/3", 0.3184], ["Mg", "1b", 0, 0, 0.5], ["V", "2d", "1/3", "2/3", 0.8179], ["O", "3e", 0.5, 0, 0], ["O", "6i", 0.1737, 0.8263, 0.6775]], "relaxed_in": "r²SCAN", "starting_structure": "a calculated one from the Alexandria database"}, "ground_state": {"method": "r²SCAN", "program": "our DFT code", "energy_above_hull_meV_per_atom": 92, "magnetic_order": "none"}, "notes_on_the_results": {"notes": ["There are imaginary modes at 4 of the 4 wavevectors that were calculated. The lowest calculated mode is 264i cm⁻¹ at Γ. It has 69% of its kinetic energy on O and 30% on V, and moves the atoms mostly perpendicular to c. O moves furthest. So the crystal would distort at 0 K.", "The optical frequencies at Γ are without the shift of the longitudinal modes, which takes none above the highest.", "The sums over the modes don't count as values, since they need every mode to be real. With every imaginary mode, which is 2.7% of all, taken as a real one of the same size, the sums over the zone give a mean frequency of 336 cm⁻¹, a zero-point energy of 62.6 meV per atom, and at 298 K an entropy of 21.3 and a heat capacity of 19.5 J/(K·mol of atoms)."]}, "run_times": {"this_property": ["Our DFT code, r²SCAN single point (15 atoms, 144 k-points): 13 s on 4 vCPUs (Intel Xeon).", "Our DFT code, r²SCAN single point, 52 runs: from 7 s (15 atoms, 144 k-points) to 51 s (30 atoms, 72 k-points) on 16 vCPUs, summing to 22 min.", "Our DFT code, r²SCAN DFPT permittivity and Born charges with their ground state (15 atoms, 100 k-points, further k-points of its own for the field's response): 26 s on 16 vCPUs (Intel Xeon).", "phonopy, phonon spectrum and thermal properties from given force constants (15 atoms): 5 s on 4 vCPUs (AMD EPYC).", "phonopy, phonon density of states from given force constants (15 atoms): 3 s on 4 vCPUs (AMD EPYC).", "phonopy, phonon dispersion from given force constants (15 atoms): 2 s on 4 vCPUs (AMD EPYC).", "Together these used 6.1 vCPU-hours."]}}